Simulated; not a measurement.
{"formula": "Zr2Pt9Zn", "space_group": "P4/mmm", "property": "relaxed structure and formation energy", "method": {"name": "r²SCAN", "program": "our DFT code", "known_error": "On alloys and other crystals with few anions or none in our tests, it missed measured formation enthalpies by 0.05 eV per atom and volumes by 1.5% on average. Its competing phases and elements may have used any of our builds. Put on one zero, their energies agreed within 0.13 meV per atom in nine of ten, but about one magnetic run in fifty ended in another state."}, "notes": ["A learned potential took the relaxation's first steps, and DFT finished it. No distortion of lower symmetry was looked for, except any that an order of spins or orbitals brings, so the crystal may be unstable against one.", "The values with spin–orbit coupling rest on a further run, with no atom moved. All the others leave it out. In our tests on six compounds, our DFT code and VASP differed by 0.01 eV per atom on average in the coupling's effect on the formation energy.", "The hull is built from a list of measured and predicted phases of these elements, in the same method. Most of those were relaxed by a learned potential and then loosely by DFT, which in a few left the potential's cell as it was.", "In our tests the cohesive energies of 22 transition metals missed by 0.4 eV per atom on average, and a compound carries its elements' errors in proportion.", "The states at the Fermi level are averaged over about 0.1 eV.", "A label such as Pt1 counts that element's sites, in the structure's order.", "The formation energy is relative to ω-Zr (lower in r²SCAN than its usual form), fcc Pt and hcp Zn.", "Our list of phases has no other structure of this formula, so none was compared."], "values": {"formation_energy_eV_per_atom": -0.894, "energy_above_hull_meV_per_atom": 0, "cohesive_energy_eV_per_atom": 6.23, "band_gap_eV": 0.0, "states_at_fermi_level_per_eV_per_atom": 0.55, "unenhanced_sommerfeld_coefficient_mJ_per_K2_per_mol_of_atoms": 1.3, "density_g_per_cm3": 17.59, "volume_Å3_per_atom": 15.76, "magnetic_order": "none", "formation_energy_with_spin_orbit_eV_per_atom": -0.863, "band_gap_with_spin_orbit_eV": 0.0, "states_at_fermi_level_with_spin_orbit_per_eV_per_atom": 0.57, "dimensions_of_bonding": 3, "is_polar": false, "nearest_neighbours_Å": {"Pt–Pt": 2.77, "Pt–Zn": 2.77, "Zr–Pt": 2.79}, "neighbours": {"Zr": "12 Pt (4 at 2.79, 4 at 2.82 and 4 at 2.87 Å) [cuboctahedron]", "Pt1": "8 Pt at 2.77 Å and 4 Zn at 2.82 Å [cuboctahedron]", "Pt2": "8 Pt (4 at 2.82 and 4 at 2.83 Å) and 4 Zr at 2.87 Å [cuboctahedron]", "Pt3": "4 Zr at 2.82 Å and 8 Pt at 2.83 Å [cuboctahedron]", "Pt4": "8 Pt (2 at 2.77, 4 at 2.82 and 2 at 2.83 Å), 2 Zn at 2.77 Å and 2 Zr at 2.79 Å [cuboctahedron]", "Zn": "12 Pt (8 at 2.77 and 4 at 2.82 Å) [cuboctahedron]"}, "shortest_distances_of_other_pairs_Å": {"Zr–Zn": 3.87, "Zr–Zr": 3.99, "Zn–Zn": 3.99}, "lowest_mixture_of_other_formulas": [{"formula": "ZrPt6Zn", "space_group": "P4/mmm", "share_of_atoms": 0.667, "formation_energy_eV_per_atom": -0.781, "structure_is_from": "Alexandria"}, {"formula": "ZrPt3", "space_group": "P6_3/mmc", "share_of_atoms": 0.333, "formation_energy_eV_per_atom": -1.119, "structure_is_from": "the Materials Project"}], "energy_above_that_mixture_meV_per_atom": 0}, "structure": {"cell": {"a": 3.992, "c": 11.869}, "sites": [["Zr", "2g", 0, 0, 0.3258], ["Pt", "1c", 0.5, 0.5, 0], ["Pt", "2e", 0, 0.5, 0.5], ["Pt", "2h", 0.5, 0.5, 0.3308], ["Pt", "4i", 0, 0.5, 0.1615], ["Zn", "1a", 0, 0, 0]], "relaxed_in": "r²SCAN", "before_relaxation": {"source": "a calculated one from the Alexandria database", "space_group": "P4/mmm", "cell": {"a": 4.02, "c": 11.99}, "sites": [["Zr", "2g", 0, 0, 0.3263], ["Pt", "1c", 0.5, 0.5, 0], ["Pt", "2e", 0, 0.5, 0.5], ["Pt", "2h", 0.5, 0.5, 0.3309], ["Pt", "4i", 0, 0.5, 0.1619], ["Zn", "1a", 0, 0, 0]]}}, "notes_on_the_results": {"notes": ["The relaxed crystal is itself among the listed phases, one from Alexandria.", "No lower state came from starting with parallel or opposed spins."]}, "run_times": {"relaxation_and_ground_state": ["The learned potential PET-MAD, first guess at the structure, which DFT may not use (12 atoms): 12 s on 4 vCPUs (Intel Xeon).", "Our DFT code, r²SCAN single point, 10 runs (12 atoms): from 10 s (196 k-points, light settings) to 31 s (243 k-points, spin-polarised, light settings) on 4 vCPUs (AMD EPYC), summing to 3.2 min.", "Our DFT code, r²SCAN single point, 2 runs (spin-polarised, light settings): 12 s (12 atoms, 243 k-points) and 16 s (24 atoms, 98 k-points) on 16 vCPUs (AMD EPYC).", "Our DFT code, r²SCAN relaxation (12 atoms, 196 k-points, 5 steps): 10 s on 16 vCPUs (AMD EPYC).", "Our DFT code, r²SCAN single point with band energies (12 atoms, 256 k-points, bands at 126 k-points): 13 s on 16 vCPUs (AMD EPYC).", "Our DFT code, r²SCAN single point with density of states (12 atoms, 150 k-points, 1,200-point k-mesh for the density of states): 12 s on 16 vCPUs (AMD EPYC).", "Our DFT code, r²SCAN+SOC single point with density of states (12 atoms, 150 k-points, 1,200-point k-mesh for the density of states): 31 s on 16 vCPUs (AMD EPYC).", "Together these used 39 vCPU-minutes."]}}